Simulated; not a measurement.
{"formula": "Pt4Sn12Bi", "space_group": "Im-3", "property": "relaxed structure and formation energy", "method": {"name": "r²SCAN", "program": "dft", "known_error": "On alloys and other crystals with few anions or none in our tests, it missed measured formation enthalpies by 0.05 eV per atom and volumes by 1.5% on average. Its competing phases and elements may have used any of our builds. Put on one zero, their energies agreed within 0.13 meV per atom in nine of ten, but about one magnetic run in fifty ended in another state."}, "notes": ["A learned potential took the relaxation's first steps, and DFT finished it. No distortion of lower symmetry was looked for, except any that an order of spins or orbitals brings, so the crystal may be unstable against one.", "The values with spin–orbit coupling rest on a further run, with no atom moved. All the others leave it out.", "The hull is built from a list of measured and predicted phases of these elements, in the same method. Most of those were relaxed by a learned potential and then loosely by DFT, which in a few left the potential's cell as it was.", "In our tests the cohesive energies of 22 transition metals missed by 0.4 eV per atom on average, and a compound carries its elements' errors in proportion.", "Without spin–orbit coupling, which lowers free atoms of Tl, Pb, Bi and Po, the cohesive energy is too high.", "The states at the Fermi level are averaged over about 0.1 eV.", "The formation energy is relative to fcc Pt, grey Sn and rhombohedral Bi.", "Our list of phases has no other structure of this formula, so none was compared.", "r²SCAN puts grey tin, the reference for Sn, about 0.1 eV per atom too far below white tin, the metal (against the real difference in Mehl et al., arXiv:2010.07168). So a metal's formation energy can be about 0.1 eV too high for each Sn atom, as our fit to measured intermetallics also finds, with a wide scatter. That changes its energy above the hull only where elemental Sn is a competing phase."], "values": {"formation_energy_eV_per_atom": -0.22, "energy_above_hull_meV_per_atom": 89, "cohesive_energy_eV_per_atom": 3.99, "band_gap_eV": 0.0, "states_at_fermi_level_per_eV_per_atom": 0.59, "unenhanced_sommerfeld_coefficient_mJ_per_K2_per_mol_of_atoms": 1.39, "density_g_per_cm3": 9.27, "volume_Å3_per_atom": 25.42, "magnetic_order": "none", "formation_energy_with_spin_orbit_eV_per_atom": -0.221, "band_gap_with_spin_orbit_eV": 0.0, "states_at_fermi_level_with_spin_orbit_per_eV_per_atom": 0.54, "dimensions_of_bonding": 3, "is_polar": false, "nearest_neighbours_Å": {"Pt–Sn": 2.67, "Sn–Bi": 3.51}, "neighbours": {"Pt": "6 Sn at 2.67 Å [octahedron, angles 86 to 94°]", "Sn": "2 Pt at 2.67 Å (126° apart), 2 Sn at 2.95 and 3.15 Å and 1 Bi at 3.51 Å", "Bi": "12 Sn at 3.51 Å [distorted icosahedron]"}, "lowest_mixture_of_other_formulas": [{"formula": "PtSn2", "space_group": "Fm-3m", "share_of_atoms": 0.706, "formation_energy_eV_per_atom": -0.438, "structure_is_from": "the Materials Project"}, {"formula": "Sn", "share_of_atoms": 0.235}, {"formula": "Bi", "share_of_atoms": 0.059}], "energy_above_that_mixture_meV_per_atom": 89}, "structure": {"cell": {"a": 9.526}, "sites": [["Pt", "8c", 0.25, 0.25, 0.25], ["Sn", "24g", 0, 0.1547, 0.3345], ["Bi", "2a", 0, 0, 0]], "relaxed_in": "r²SCAN", "before_relaxation": {"source": "a calculated one from the Alexandria database", "space_group": "Im-3", "cell": {"a": 9.602}, "sites": [["Pt", "8c", 0.25, 0.25, 0.25], ["Sn", "24g", 0, 0.1543, 0.3332], ["Bi", "2a", 0, 0, 0]]}}, "notes_on_the_results": {"notes": ["No moments survive from a start with parallel spins."]}, "run_times": {"relaxation_and_ground_state": ["The learned potential PET-MAD, first guess at the structure, which DFT may not use (17 atoms): 13 s on 4 vCPUs (Intel Xeon).", "r²SCAN single point, 2 runs (17 atoms): 18 s (5×5×5 k-mesh, light settings) and 26 s (3×3×3 k-mesh, spin-polarised) on 4 vCPUs (Intel Xeon).", "r²SCAN single point (17 atoms, 5×5×5 k-mesh, spin-polarised, light settings): 13 s on 16 vCPUs (Intel Xeon).", "r²SCAN relaxation, 2 runs (17 atoms, 6 steps): 13 s (5×5×5 k-mesh) and 25 s (6×6×6 k-mesh) on 16 vCPUs (Intel Xeon).", "r²SCAN single point with band energies (17 atoms, 5×5×5 k-mesh, bands at 35 k-points): 13 s on 16 vCPUs (Intel Xeon).", "r²SCAN single point with density of states (17 atoms, 4×4×4 k-mesh, 8×8×8 k-mesh for the density of states): 9 s on 16 vCPUs (Intel Xeon).", "r²SCAN+SOC single point with density of states (17 atoms, 4×4×4 k-mesh, 8×8×8 k-mesh for the density of states): 34 s on 16 vCPUs (Intel Xeon).", "Together these used 32 vCPU-minutes."]}}